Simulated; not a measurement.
{"formula": "Mg3Rh3Si8", "space_group": "F-43m", "property": "relaxed structure and formation energy", "method": {"name": "r²SCAN", "program": "dft", "known_error": "On alloys and other crystals with few anions or none in our tests, it missed measured formation enthalpies by 0.05 eV per atom and volumes by 1.5% on average. Its competing phases and elements may have used any of our builds. Put on one zero, their energies agreed within 0.13 meV per atom in nine of ten, but about one magnetic run in fifty ended in another state."}, "notes": ["A learned potential took the relaxation's first steps, and DFT finished it. No distortion of lower symmetry was looked for, except any that an order of spins or orbitals brings, so the crystal may be unstable against one.", "The hull is built from a list of measured and predicted phases of these elements, in the same method. Most of those were relaxed by a learned potential and then loosely by DFT, which in a few left the potential's cell as it was.", "In our tests the cohesive energies of 22 transition metals missed by 0.4 eV per atom on average, and a compound carries its elements' errors in proportion.", "The states at the Fermi level are averaged over about 0.1 eV.", "A label such as Mg1 counts that element's sites, in the structure's order.", "The formation energy is relative to hcp Mg, fcc Rh and diamond Si.", "Our list of phases has no other structure of this formula, so none was compared."], "values": {"formation_energy_eV_per_atom": -0.44, "energy_above_hull_meV_per_atom": 39, "cohesive_energy_eV_per_atom": 4.64, "band_gap_eV": 0.0, "states_at_fermi_level_per_eV_per_atom": 0.39, "unenhanced_sommerfeld_coefficient_mJ_per_K2_per_mol_of_atoms": 0.92, "density_g_per_cm3": 4.47, "volume_Å3_per_atom": 16.09, "magnetic_order": "none", "dimensions_of_bonding": 3, "is_polar": false, "nearest_neighbours_Å": {"Rh–Si": 2.4, "Mg–Rh": 2.83, "Mg–Si": 2.93}, "neighbours": {"Mg1": "6 Rh at 3.10 Å and 12 Si at 3.12 Å", "Mg2": "12 Si at 2.93 Å", "Mg3": "3 Rh at 2.83 Å, 9 Si (3 at 3.02 and 6 at 3.04 Å) and 3 Mg at 3.45 Å", "Rh": "6 Si (4 at 2.40 and 2 at 2.44 Å) and 3 Mg (2 at 2.83 and 1 at 3.10 Å)", "Si1": "3 Rh at 2.44 Å, 3 Si at 2.52 Å and 3 Mg at 3.02 Å", "Si2": "2 Rh at 2.40 Å, 3 Si (1 at 2.41 and 2 at 2.57 Å) and 4 Mg (1 at 2.93, 2 at 3.04 and 1 at 3.12 Å)"}, "lowest_mixture_of_other_formulas": [{"formula": "MgRhSi", "space_group": "Pnma", "share_of_atoms": 0.643, "formation_energy_eV_per_atom": -0.745, "structure_is_from": "OQMD"}, {"formula": "Si", "share_of_atoms": 0.357}], "energy_above_that_mixture_meV_per_atom": 39}, "structure": {"cell": {"a": 12.17}, "sites": [["Mg", "4a", 0, 0, 0], ["Mg", "4c", 0.25, 0.25, 0.25], ["Mg", "16e", 0.6497, 0.6497, 0.6497], ["Rh", "24f", 0.2551, 0, 0], ["Si", "16e", 0.4269, 0.4269, 0.4269], ["Si", "48h", 0.1799, 0.1799, 0.0304]], "relaxed_in": "r²SCAN", "before_relaxation": {"source": "a guess, made by putting other elements into another crystal's structure, and relaxing or resizing it with learned potentials", "space_group": "F-43m", "cell": {"a": 12.175}, "sites": [["Mg", "4a", 0, 0, 0], ["Mg", "4c", 0.25, 0.25, 0.25], ["Mg", "16e", 0.65, 0.65, 0.65], ["Rh", "24f", 0.2537, 0, 0], ["Si", "16e", 0.4265, 0.4265, 0.4265], ["Si", "48h", 0.1802, 0.1802, 0.0315]]}}, "notes_on_the_results": {"notes": ["The relaxed crystal is itself among the listed phases, one built by analogy with a form of Mg₃Ir₃Si₈.", "No moments survive from a start with parallel spins.", "Its Fermi level lies about 0.4 eV below a gap of about 0.3 eV, with 2 holes between them for every 28 atoms."]}, "run_times": {"relaxation_and_ground_state": ["The learned potential PET-MAD, first guess at the structure, which DFT may not use (28 atoms): 8 s on 4 vCPUs (Intel Xeon).", "r²SCAN single point, 3 runs (28 atoms): from 13 s (4×4×4 k-mesh, light settings) to 29 s (4×4×4 k-mesh, spin-polarised, light settings) on 4 vCPUs (AMD EPYC), summing to 64 s.", "r²SCAN single point (28 atoms, 6×6×6 k-mesh): 12 s on 16 vCPUs (AMD EPYC).", "r²SCAN relaxation (28 atoms, 5×5×5 k-mesh, 5 steps): 9 s on 16 vCPUs (AMD EPYC).", "r²SCAN single point with band energies (28 atoms, 5×5×5 k-mesh, bands at 29 k-points): 13 s on 16 vCPUs (AMD EPYC).", "Together these used 14 vCPU-minutes."]}}